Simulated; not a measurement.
{"formula": "YBi2NpO8", "space_group": "Cmmm", "property": "band gap", "method": {"name": "HSE06, without phonons or spin–orbit coupling, but for the values that name the coupling", "program": "dft", "known_error": "In our three tests on gaps that end in an empty f level, HSE06 without spin–orbit coupling lay 0 to 1.1 eV above the measured optical gap."}, "notes": ["The change that spin–orbit coupling makes to the gap is from HSE06 made self-consistent with it.", "Coordinates of k are in the reciprocal axes of the conventional cell."], "structure": {"cell": {"a": 7.352, "b": 7.422, "c": 7}, "sites": [["Y", "2a", 0, 0, 0], ["Bi", "4l", 0, 0.5, 0.2376], ["Np", "2d", 0, 0, 0.5], ["O", "4i", 0, 0.3103, 0], ["O", "4j", 0, 0.2529, 0.5], ["O", "8o", 0.1807, 0, 0.2661]], "relaxed_in": "r²SCAN", "starting_structure": "a calculated one from the Alexandria database"}, "values": {"band_gap_eV": 1.63, "gap_type": "direct", "valence_top_at": "zone-boundary point k = (0, 1, 0)", "conduction_bottom_at": "zone-boundary point k = (0, 1, 0)", "least_direct_gap_eV": 1.63, "band_gap_with_spin_orbit_eV": 1.41, "gap_type_with_spin_orbit": "indirect", "least_direct_gap_with_spin_orbit_eV": 1.47}, "ground_state": {"method": "r²SCAN", "program": "dft", "energy_above_hull_meV_per_atom": 94, "band_gap_eV": 0.3, "band_gap_with_spin_orbit_eV": 0.22, "magnetic_order": "none"}, "notes_on_the_results": {"notes": ["The conduction bands are as low at the zone-boundary point k = (0, 1, 0.5), to within 0.01 eV.", "The coupling changes the ground state's gap by at most a third, and on average narrows its direct gaps by under a third of the least one, so the bands are taken not to be inverted by it."]}, "run_times": {"this_property": ["HSE06 single point with band energies, 2 runs (12 atoms): 44 s (64 k-points, bands at 1 k-point) and 88 s (72 k-points, bands at 3 k-points) on 16 vCPUs (Intel Xeon).", "HSE06+SOC single point with band energies (12 atoms, 64 k-points, bands at 1 k-point): 8.9 min on 16 vCPUs (AMD EPYC).", "Together these used 3.0 vCPU-hours."]}}